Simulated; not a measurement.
{"formula": "Zr6ZnSn", "space_group": "Pm-3", "property": "surface energy and work function", "of": {"face": "(1 1 0)", "terminations": ["ZnSn, with 2 Zr at 0.98 Å beneath it as cut", "2 Zr, with 2 Zr at 0.98 Å and 2 Zr at 1.97 Å beneath it as cut"]}, "method": {"name": "r²SCAN on a slab", "program": "dft", "known_error": "In our r²SCAN tests, work functions were 0.2 eV too low on average and up to 0.7 (37 faces of 16 crystals), and five elements' mean surface energies within 21% of measurement; compounds' are untested."}, "notes": ["The surface stress is rough: in our test on one face of a metal, it went from 0.8 to 1.9 N/m with the mesh and the thickness.", "The cut breaks 22.8 Zr–Zr (2.73 to 3.41 Å), 13.7 Zr–Sn (3.12 Å) and 13.7 Zr–Zn (3.10 Å) bonds per nm², for the two new faces together.", "The slab's two sides differ, so its energy and stress are their means, and any pair of numbers is in the order of the terminations.", "The slab is bare and stoichiometric. A learned potential (PET-OMat) chose its cut and starting positions, from which r²SCAN relaxed it, with its middle held. A reconstruction may have been missed, and no other thickness was tried.", "The values leave out spin–orbit coupling."], "values": {"mean_surface_energy_J_per_m2": 1.77, "work_function_eV": [4.44, 3.37], "mean_tensile_surface_stress_averaged_over_directions_N_per_m": 1.5, "outer_atoms_move_out_from_slab_middle_A": [{"Zn": -0.39, "Sn": -0.12}, {"Zr": {"least": -0.23, "greatest": -0.11}}]}, "structure": {"cell": {"a": 5.569}, "sites": [["Zr", "6f", 0.2453, 0, 0.5], ["Zn", "1a", 0, 0, 0], ["Sn", "1b", 0.5, 0.5, 0.5]], "relaxed_in": "r²SCAN", "starting_structure": "a calculated one from the Alexandria database", "slab": {"atoms": 24, "thickness_A": 11.8, "surface_cell": {"a": 5.57, "b": 7.88, "gamma": 90.0}}}, "ground_state": {"method": "r²SCAN", "program": "dft", "energy_above_hull_meV_per_atom": 44, "magnetic_order": "none"}, "notes_on_the_results": {"notes": ["Another cut of this face gives 1.8 J/m², as the mean of its two sides.", "Another cut of this face gives 1.78 J/m²."]}, "run_times": {"this_property": ["The learned potential PET-OMat, first guess at the structure, which DFT may not use (8 atoms): 11 s on 4 vCPUs (AMD EPYC).", "The learned potential PET-OMat, screening and relaxations of candidate slabs, 3 runs (at most 112 atoms): from 35 s (1 face) to 2.7 min (9 faces) on 16 vCPUs, summing to 3.9 min.", "r²SCAN relaxation in a fixed cell, 6 runs (cell with vacuum): from 25 s (24 atoms, 49 k-points, 5 steps) to 2.2 min (48 atoms, 21 k-points, 7 steps) on 16 vCPUs, summing to 6.8 min.", "r²SCAN single point, 9 runs: from 15 s (16 atoms, 588 k-points) to 3.5 min (48 atoms, 49 k-points, cell with vacuum) on 16 vCPUs, summing to 11 min.", "r²SCAN single point, 3 runs (8 atoms): from 46 s (1,200 k-points) to 2.6 min (1,218 k-points) on 4 vCPUs (Intel Xeon), summing to 4.7 min.", "Together these used 6.1 vCPU-hours.", "These runs were for 6 cuts of its faces together."]}}